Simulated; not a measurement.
{"formula": "C6H4Ag2N4", "space_group": "P2_1/c", "property": "electric field gradients and quadrupole couplings", "method": {"name": "r²SCAN+rVV10", "program": "dft", "known_error": "In our tests on 74 crystals, 83 quadrupole couplings of various elements lay typically 10% from the measured ones, and within 25% four times in five, though small ones can be far off."}, "notes": ["The gradients are for atoms at rest. Vzz is the tensor's principal value of largest size. A coupling is the size of eQVzz/h, for the isotope's tabulated quadrupole moment Q (Stone, IAEA, INDC(NDS)-0833, 2021). A site's number counts its element's sites in the structure's order.", "Our tests had no ²H, and no ¹⁴N in a molecule. Where water or a CH₃, NH₃ or NH₄ group turns, a measured coupling is an average, and can be far smaller.", "The remaining notes are on the crystal's structure and ground state.", "The gap in r²SCAN+rVV10 is typically 20 to 30% too narrow, by our tests."], "values": {"sites": {"Ag": {"Vzz_1e21_V_per_m2": -25.2, "asymmetry": 0.2}, "C1": {"Vzz_1e21_V_per_m2": -1.86, "asymmetry": 0.48}, "C2": {"Vzz_1e21_V_per_m2": -1.86, "asymmetry": 0.42}, "C3": {"Vzz_1e21_V_per_m2": 1.06, "asymmetry": 0.48}, "N1": {"Vzz_1e21_V_per_m2": 6.4, "asymmetry": 0.3, "Vzz_axis": "at 55° to its shortest bond (to C)", "isotope": "14N", "quadrupole_coupling_size_MHz": 3.16, "highest_NQR_line_MHz": 2.61}, "N2": {"Vzz_1e21_V_per_m2": 6.28, "asymmetry": 0.32, "Vzz_axis": "at 55° to its shortest bond (to C)", "isotope": "14N", "quadrupole_coupling_size_MHz": 3.1, "highest_NQR_line_MHz": 2.57}, "H1": {"Vzz_1e21_V_per_m2": 2.91, "asymmetry": 0.07, "isotope": "2H", "quadrupole_coupling_size_MHz": 0.201, "highest_NQR_line_MHz": 0.155}, "H2": {"Vzz_1e21_V_per_m2": 2.92, "asymmetry": 0.08, "isotope": "2H", "quadrupole_coupling_size_MHz": 0.202, "highest_NQR_line_MHz": 0.156}}}, "structure": {"cell": {"a": 9.219, "b": 5.919, "c": 6.381, "beta": 95.72}, "sites": [["Ag", "4e", 0.0027, 0.1963, 0.1777], ["C", "4e", 0.3305, 0.6938, 0.9821], ["C", "4e", 0.3353, 0.15, 0.3497], ["C", "4e", 0.424, 0.5106, 0.9605], ["N", "4e", 0.197, 0.6445, 0.8921], ["N", "4e", 0.2001, 0.0671, 0.3085], ["H", "4e", 0.3526, 0.6448, 0.5572], ["H", "4e", 0.3611, 0.1823, 0.7984]], "relaxed_in": "r²SCAN+rVV10", "starting_structure": "a measured one from the Crystallography Open Database"}, "ground_state": {"method": "r²SCAN+rVV10", "program": "dft", "energy_above_hull_meV_per_atom": 310, "magnetic_order": "none"}, "notes_on_the_results": {"notes": ["By Löwdin's projections, N1's p orbital along the axis of Vzz holds 1.04 electrons, and the two across it 1.42 each on average; N2's p orbital along the axis of Vzz holds 1.04 electrons, and the two across it 1.42 each on average. These counts move charge from anions to cations, so they compare only between sites with like neighbours, and to about 0.03 electron. In our tests such counts followed large changes of a gradient, but not always those of about 10%.", "The remaining notes are on the crystal's structure and ground state.", "Its volume ends 6% smaller than in the measured structure from which it began. The calculation leaves out thermal and zero-point expansion."]}, "run_times": {"this_property": ["r²SCAN+rVV10 single point with electric field gradients (32 atoms, 120 k-points): 17 s on 16 vCPUs (AMD EPYC).", "r²SCAN+rVV10 single point (32 atoms, 120 k-points): 23 s on 16 vCPUs (AMD EPYC).", "Together these used 11 vCPU-minutes."]}}